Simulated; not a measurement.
{"guest": "H", "face": "RuAl(110)", "about": "H in place of Ru, from the face inwards. That bears on whether it gathers at the face of a growing film of RuAl, or is buried in it. The face was cut from the crystal with a = 2.99 Å, with Al and Ru outermost. In r²SCAN+rVV10 a thinner clean slab has a lower magnetic state, which isn't used.", "method": "Plane-wave PAW DFT in VASP 6.6.1, with its usual datasets at 450 eV. rev-vdW-DF2 made the structures, from the proposals of the learned potential PET-MAD. RPBE, BEEF-vdW and r²SCAN+rVV10 are single points on those, with all lengths scaled to each one's own lattice. The face is an ideal one, in a small cell with no other defect, and energies are electronic unless they say otherwise. The slab is Al36Ru36, 10.6 Å thick with its lowest 24 atoms held, in a cell of 0.76 nm² by 24.1 Å. Its k-mesh is 3×3 for structures and 4×4 shifted for energies, which are extrapolated from a Gaussian smearing of 0.2 eV, and have a dipole correction. The slab's runs have no spin, and each state was tested for a magnet from one start in rev-vdW-DF2. Against rev-vdW-DF2's, lengths are +1.0% in RPBE, +0.6% in BEEF-vdW, -0.4% in r²SCAN+rVV10. The guest is counted from ½ H2, in the gas, and the atom that it replaces from solid Ru, which needn't be in equilibrium with this compound.", "search": "One Ru atom was replaced in each of 3 of its planes. At each site, PET-MAD relaxed 32 starts up to 1.5 Å off the site, and DFT the lowest one or two that stayed within 2.4 Å of it and left the other atoms on theirs. Any structure in which whole planes of the film had slid was set aside, even if lower, since these values are for the unfaulted film. The guest may be lower between the atoms, on top of the face, or where a neighbour has filled the site, none of which is sought here, and nor is any barrier.", "known_errors": ["Our check against measurements, mostly quoted ones, had only lone atoms in pure metals, with no halogen and only two on a lattice site. It added the interstitials' zero-point energies. For the deepest H's energy against the enthalpy of solution in the bulk, in 14 cases (H), rev-vdW-DF2 was off by a mean 0.11 eV (24% of their mean size), and by 21% in the changes between them, which met our mark. The first figure is 42% in RPBE, 52% in BEEF-vdW and 23% in r²SCAN+rVV10. For the face's state against the deepest, beside the enthalpy of segregation, in 15 cases (C, S, Si and H), rev-vdW-DF2 was off by a mean 0.29 eV (23% of their mean size), and by 56% in the changes between them, which missed our mark. The first figure is 25% in RPBE, 25% in BEEF-vdW and 30% in r²SCAN+rVV10. Those on a lattice site were off by 0.70 eV (50%) and 0.75 eV (79%), against measurements that we had marked beforehand as weak.", "In random samples, the differences between a case's states and tops moved by a mean 0.01 eV (1% of their mean size) and at most 0.10 eV, in 174 cases, with two more k-points each way in rev-vdW-DF2. Lone atoms' formation energies then moved by a mean 0.01 eV (1% of their mean size) and at most 0.14 eV, in 171 cases. The Bader charges' grid wasn't tested.", "Our DFT code, a second code with its own datasets, differed on the energies between states and tops by a mean 0.02 eV (1% of their mean size) and at most 0.14 eV, in 122 cases, and in r²SCAN+rVV10 by a mean 0.02 eV (1% of their mean size) and at most 0.15 eV, in 122 cases. It didn't repeat the formation energies.", "On lattice sites, a larger slab moved those differences in rev-vdW-DF2 by a mean 0.11 eV (13% of their mean size) and at most 0.53 eV, in 18 cases, and the formation energies by a mean 0.09 eV (5% of their mean size) and at most 0.59 eV, in 20 cases.", "Between the atoms, a larger slab moved those differences in rev-vdW-DF2 by a mean 0.08 eV (4% of their mean size) and at most 0.37 eV, in 9 cases, and the formation energies by a mean 0.05 eV (4% of their mean size) and at most 0.20 eV, in 9 cases.", "With three times the starts, on the same potential, 1 of 119 states and 1 of 15 tops were new or over 0.05 eV lower."], "sites": [{"site_under_the_outermost_atoms_Å": 0.0, "the_guest_lies": "at the side of the vacancy, whose own cost these energies include", "formation_energy_eV": {"rev-vdW-DF2": -0.24, "RPBE": 0.02, "BEEF-vdW": 0.15, "r²SCAN+rVV10": -0.18, "range": "0.39 eV, 264% of their mean size", "signs": "differ"}, "energy_over_that_at_4.2_Å_eV": {"rev-vdW-DF2": -1.78, "RPBE": -1.6, "BEEF-vdW": -1.73, "r²SCAN+rVV10": -1.89, "range": "0.29 eV, 17% of their mean size", "signs": "agree"}, "in_rev-vdW-DF2": {"move_off_the_site_Å": 1.73, "height_over_the_clean_face's_outermost_atoms_Å": 0.75, "nearest_neighbours_Å": {"Ru": [1.69], "Al": [2.0]}, "bader_charge_e": -0.41, "largest_move_of_a_film_atom_Å": 0.09, "it_and_its_neighbours_Å": "H 0.00 0.00 0.75; Ru -0.72 1.36 0.04; Al 1.74 0.62 -0.01"}}, {"site_under_the_outermost_atoms_Å": 2.1, "the_guest_lies": "at the side of the vacancy, whose own cost these energies include", "formation_energy_eV": {"rev-vdW-DF2": 1.05, "RPBE": 1.17, "BEEF-vdW": 1.42, "r²SCAN+rVV10": 1.24, "range": "0.37 eV, 30% of their mean size", "signs": "agree"}, "energy_over_that_at_4.2_Å_eV": {"rev-vdW-DF2": -0.49, "RPBE": -0.45, "BEEF-vdW": -0.46, "r²SCAN+rVV10": -0.47, "range": "0.04 eV, 9% of their mean size", "signs": "agree"}, "in_rev-vdW-DF2": {"move_off_the_site_Å": 1.3, "height_over_the_clean_face's_outermost_atoms_Å": -2.13, "nearest_neighbours_Å": {"Ru": [1.65]}, "bader_charge_e": -0.45, "largest_move_of_a_film_atom_Å": 0.13, "it_and_its_neighbours_Å": "H 0.00 0.00 -2.13; Ru 0.55 -1.56 -2.12"}}, {"site_under_the_outermost_atoms_Å": 4.2, "the_guest_lies": "at the side of the vacancy, whose own cost these energies include", "formation_energy_eV": {"rev-vdW-DF2": 1.54, "RPBE": 1.63, "BEEF-vdW": 1.87, "r²SCAN+rVV10": 1.7, "range": "0.33 eV, 20% of their mean size", "signs": "agree"}, "in_rev-vdW-DF2": {"move_off_the_site_Å": 1.29, "height_over_the_clean_face's_outermost_atoms_Å": -3.34, "nearest_neighbours_Å": {"Ru": [1.65]}, "bader_charge_e": -0.44, "largest_move_of_a_film_atom_Å": 0.05, "it_and_its_neighbours_Å": "H 0.00 0.00 -3.34; Ru -1.08 -0.38 -2.15"}}], "run_times": ["rev-vdW-DF2 single points on a crystal at several volumes in VASP, 2 runs (2 atoms): 370 to 379 s each on 16 vCPUs (AMD EPYC).", "RPBE single points on a crystal at several volumes in VASP, 2 runs (2 atoms): 29 to 45 s each on 16 vCPUs (AMD EPYC).", "BEEF-vdW single points on a crystal at several volumes in VASP, 2 runs (2 atoms): 378 to 384 s each on 16 vCPUs (AMD EPYC).", "r²SCAN+rVV10 single points on a crystal at several volumes in VASP, 2 runs (2 atoms): 96 to 132 s each on 16 vCPUs (AMD EPYC).", "a search with the learned potential PET-MAD, 4 runs (72 atoms): 41 to 55 s each on 16 vCPUs (AMD EPYC, Intel Xeon).", "rev-vdW-DF2 relaxation of a slab in VASP, with the learned potential PET-MAD choosing the steps, 9 runs (72 atoms): 670 to 1,244 s each on 16 vCPUs (AMD EPYC, Intel Xeon).", "rev-vdW-DF2 single point on a slab in VASP, with Bader's charges by critic2, 5 runs (72 atoms): 677 to 930 s each on 16 vCPUs (AMD EPYC, Intel Xeon).", "RPBE, BEEF-vdW and r²SCAN+rVV10 single points on a slab in VASP, 4 runs (72 atoms): 2,503 to 4,778 s each on 16 vCPUs (AMD EPYC, Intel Xeon).", "rev-vdW-DF2 test for spin in VASP, 4 runs (72 atoms): 1,929 to 2,850 s each on 16 vCPUs (AMD EPYC, Intel Xeon).", "rev-vdW-DF2 relaxation of a molecule, and its single points in four functionals, in VASP (2 atoms): 132 s on 16 vCPUs (AMD EPYC)."]}